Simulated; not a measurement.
{"formula": "Y8C3OSe4", "space_group": "R-3m", "property": "Bader charges", "method": {"name": "r²SCAN, with Bader's analysis of the density", "program": "our DFT code", "known_error": "In our tests on over 100 crystals, our DFT code's and VASP's mean charges of an element differed by 0.01 e in the median, and by about 0.3 e at most, in perchlorates, where our DFT code's match a calculation with all the electrons."}, "notes": ["A Bader charge is not an oxidation state: in a salt it's usually smaller, and in an alloy it also counts how the atoms share the space.", "Our own script averages the atoms' charges, and gives any maximum of the density on a bond between two like atoms of a non-metal or metalloid to those atoms.", "Electrons between the atoms, as in an electride, count as an atom's unless the density has a maximum there."], "values": {"mean_charges_e": {"Y": 1.81, "C": -2.35, "O": -1.56, "Se": -1.46}, "mean_basin_volumes_Å3": {"Y": 14.8, "C": 21.2, "O": 16.5, "Se": 29.3}}, "structure": {"cell": {"a": 7.481, "c": 19.541}, "sites": [["Y", "6c", 0, 0, 0.2354], ["Y", "18h", 0.1632, 0.8368, 0.0988], ["C", "9d", 0.5, 0, 0.5], ["O", "3b", 0, 0, 0.5], ["Se", "3a", 0, 0, 0], ["Se", "9e", 0.5, 0, 0]], "relaxed_in": "r²SCAN", "starting_structure": "a calculated one from the Alexandria database"}, "ground_state": {"method": "r²SCAN", "program": "our DFT code", "energy_above_hull_meV_per_atom": 23, "magnetic_order": "none"}, "run_times": {"this_property": ["Our DFT code, r²SCAN single point with Bader charges (16 atoms, 9×9×9 k-mesh): 20 s on 16 vCPUs (AMD EPYC)."]}}